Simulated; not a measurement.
{"formula": "C11H14O2S", "space_group": "P2_1", "property": "band gap", "method": {"name": "HSE06, without phonons or spin–orbit coupling, but for the values that name the coupling", "program": "dft", "known_error": "In our tests on crystals of molecules or rare-gas atoms, HSE06's gap was 2 to 4.6 eV narrower than our G₀W₀'s and 3.8 narrower than one measured band gap, though 0.3 above one edge of absorption."}, "notes": ["Coordinates of k are in the reciprocal axes of the conventional cell."], "values": {"band_gap_eV": 5.02, "gap_type": "indirect", "valence_top_at": "Γ", "conduction_bottom_at": "zone-boundary point k = (0.5, 0, 0)", "least_direct_gap_eV": 5.06, "least_direct_gap_at": "zone-boundary point k = (0.5, 0, 0)", "band_gap_with_spin_orbit_eV": 5.02}, "structure": {"cell": {"a": 7.378, "b": 5.919, "c": 11.153, "beta": 91.54}, "sites": [["C", "2a", 0.0061, 0, 0.3047], ["C", "2a", 0.0843, 0.1863, 0.3837], ["C", "2a", 0.1188, 0.4086, 0.3188], ["C", "2a", 0.1809, 0.9895, 0.9895], ["C", "2a", 0.2185, 0.1499, 0.9028], ["C", "2a", 0.27, 0.7822, 0.9897], ["C", "2a", 0.3435, 0.1025, 0.8154], ["C", "2a", 0.3974, 0.7364, 0.9029], ["C", "2a", 0.4272, 0.3557, 0.2798], ["C", "2a", 0.4346, 0.8961, 0.8148], ["C", "2a", 0.439, 0.1204, 0.3353], ["H", "2a", 0.0108, 0.7245, 0.5454], ["H", "2a", 0.0446, 0.3607, 0.6419], ["H", "2a", -0.0077, 0.4611, 0.2738], ["H", "2a", 0.1075, 0.5697, 0.7485], ["H", "2a", 0.0841, 1.03, 0.0575], ["H", "2a", 0.1046, 0.9313, 0.2432], ["H", "2a", 0.151, 0.3122, 0.904], ["H", "2a", 0.161, 0.5404, 0.3831], ["H", "2a", 0.2429, 0.6565, 0.0579], ["H", "2a", 0.3709, 0.226, 0.7463], ["H", "2a", 0.3965, -0.0107, 0.2715], ["H", "2a", 0.4247, 0.5868, 0.6287], ["H", "2a", 0.4496, 0.4819, 0.3511], ["H", "2a", 0.4681, 0.5758, 0.9052], ["O", "2a", 0.2497, 0.3914, 0.2279], ["O", "2a", 0.2785, 0.8561, 0.4941], ["S", "2a", 0.2934, 0.1025, 0.463]], "relaxed_in": "r²SCAN+rVV10", "starting_structure": "a measured one from the Crystallography Open Database"}, "ground_state": {"method": "r²SCAN+rVV10", "program": "dft", "energy_above_hull_meV_per_atom": 177, "band_gap_eV": 3.95, "magnetic_order": "none"}, "notes_on_the_results": {"notes": ["Spin–orbit coupling doesn't change the gap in r²SCAN on this structure, and so is taken not to change HSE06's.", "The remaining notes are on the crystal's structure and ground state.", "Its volume ends 6% smaller than in the measured structure from which it began. The calculation leaves out thermal and zero-point expansion."]}, "run_times": {"this_property": ["HSE06 single point with band energies (56 atoms, 18 k-points, bands at 6 k-points): 29 s on 16 vCPUs (AMD EPYC).", "r²SCAN single point, 2 runs (56 atoms): 7 s (18 k-points) and 20 s (80 k-points) on 16 vCPUs (AMD EPYC).", "r²SCAN single point with band energies, 2 runs (56 atoms, 18 k-points): 14 s (bands at 20 k-points) and 25 s (bands at 72 k-points) on 16 vCPUs (AMD EPYC).", "r²SCAN+SOC single point with band energies (56 atoms, 18 k-points, with a search for the band edges over many further k-points): 99 s on 16 vCPUs (AMD EPYC).", "Together these used 52 vCPU-minutes.", "Of these, the runs added for a study of the band edges with spin–orbit coupling (methods run: r²SCAN, r²SCAN+SOC) used 44 vCPU-minutes.", "A calculation may also rest on runs that weren't added for it."]}}